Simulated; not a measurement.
{"formula": "Cd4OS3", "space_group": "Pmn2_1", "property": "infrared spectrum", "method": {"name": "r²SCAN, from the harmonic vibrations at Γ and the Born charges", "program": "dft", "known_error": "In our tests of r²SCAN on 200 measured infrared and Raman lines of 41 crystals, half of the frequencies were within 1.6% and nine in ten within 7%, soft ones worst, but no intensity was compared with a measurement."}, "notes": ["By symmetry, the optical modes are 10A2, seen in Raman spectra alone; and 13A1 + 9B1 + 13B2, seen in both Raman and infrared spectra.", "Only a few kinds of bond are examined in naming a mode's motion, so it may also stretch others.", "The lines are at their harmonic, transverse frequencies. Stability away from Γ wasn't calculated. Intensities are areas, averaged over directions and for a mole of the formula as it's written. A relative one has the largest as 100, and is null where symmetry forbids the line. Brackets give the direction of the field that is absorbed. Only the main shares of the kinetic energy are given.", "The remaining notes are on the crystal's structure and ground state.", "The gap of an oxide of Zn, Cd, In or tetravalent Sn in r²SCAN is often half the real one."], "caution": "Some of these results are doubtful; see the notes after them.", "structure": {"cell": {"a": 8.03, "b": 6.96, "c": 6.507}, "sites": [["Cd", "2a", 0, 0.1262, 0], ["Cd", "2a", 0, 0.8214, 0.4485], ["Cd", "4b", 0.2285, 0.6793, 0.0023], ["O", "2a", 0, 0.8263, 0.1096], ["S", "2a", 0, 0.1543, 0.6091], ["S", "4b", 0.2465, 0.3294, 0.1117]], "relaxed_in": "r²SCAN", "starting_structure": "a calculated one from the Alexandria database"}, "values": {"infrared_active_lines": 35, "strongest_line_cm-1": 226, "its_intensity_km_per_mol": 712, "total_intensity_km_per_mol": 3083, "highest_polar_longitudinal_frequency_cm-1": 433, "lines": [{"frequency_cm-1": 41, "symmetry": "A2", "relative_intensity": null, "raman_active": true, "kinetic_energy": "Cd 83%, S 17%", "motion": "turns Cd₄O groups"}, {"frequency_cm-1": 43, "symmetry": "A2", "relative_intensity": null, "raman_active": true, "kinetic_energy": "Cd 87%"}, {"frequency_cm-1": 43, "symmetry": "A1 (∥ c)", "relative_intensity": 0, "raman_active": true, "kinetic_energy": "Cd 85%"}, {"frequency_cm-1": 54, "symmetry": "B1 (∥ a)", "relative_intensity": 0, "raman_active": true, "kinetic_energy": "Cd 89%", "motion": "turns Cd₄O groups"}, {"frequency_cm-1": 60, "symmetry": "B2 (∥ b)", "relative_intensity": 0, "raman_active": true, "kinetic_energy": "Cd 89%"}, {"frequency_cm-1": 61, "symmetry": "A1 (∥ c)", "relative_intensity": 0, "raman_active": true, "kinetic_energy": "Cd 89%"}, {"frequency_cm-1": 62, "symmetry": "A2", "relative_intensity": null, "raman_active": true, "kinetic_energy": "Cd 87%", "motion": "bends Cd₄O groups"}, {"frequency_cm-1": 63, "symmetry": "B2 (∥ b)", "relative_intensity": 0, "raman_active": true, "kinetic_energy": "Cd 90%", "motion": "shifts Cd₄O groups"}, {"frequency_cm-1": 71, "symmetry": "B1 (∥ a)", "relative_intensity": 0, "raman_active": true, "kinetic_energy": "Cd 88%", "motion": "bends Cd₄O groups"}, {"frequency_cm-1": 80, "symmetry": "B2 (∥ b)", "relative_intensity": 0, "raman_active": true, "kinetic_energy": "Cd 91%", "motion": "bends Cd₄O groups"}, {"frequency_cm-1": 81, "symmetry": "B1 (∥ a)", "relative_intensity": 0, "raman_active": true, "kinetic_energy": "Cd 91%", "motion": "bends Cd₄O groups"}, {"frequency_cm-1": 81, "symmetry": "A1 (∥ c)", "relative_intensity": 0, "raman_active": true, "kinetic_energy": "Cd 92%", "motion": "bends Cd₄O groups"}, {"frequency_cm-1": 83, "symmetry": "A2", "relative_intensity": null, "raman_active": true, "kinetic_energy": "Cd 91%", "motion": "bends Cd₄O groups"}, {"frequency_cm-1": 87, "symmetry": "A1 (∥ c)", "relative_intensity": 0, "raman_active": true, "kinetic_energy": "Cd 92%", "motion": "bends Cd₄O groups"}, {"frequency_cm-1": 117, "symmetry": "A2", "relative_intensity": null, "raman_active": true, "kinetic_energy": "Cd 94%"}, {"frequency_cm-1": 123, "symmetry": "B2 (∥ b)", "relative_intensity": 0, "raman_active": true, "kinetic_energy": "Cd 97%", "motion": "bends Cd₄O groups"}, {"frequency_cm-1": 129, "symmetry": "B1 (∥ a)", "relative_intensity": 0, "raman_active": true, "kinetic_energy": "Cd 100%", "motion": "turns Cd₄O groups"}, {"frequency_cm-1": 131, "symmetry": "A1 (∥ c)", "relative_intensity": 0, "raman_active": true, "kinetic_energy": "Cd 100%"}, {"frequency_cm-1": 136, "symmetry": "B2 (∥ b)", "relative_intensity": 0, "raman_active": true, "kinetic_energy": "Cd 97%", "motion": "bends Cd₄O groups"}, {"frequency_cm-1": 151, "symmetry": "B2 (∥ b)", "relative_intensity": 0, "raman_active": true, "kinetic_energy": "Cd 91%", "motion": "stretches Cd–O symmetrically"}, {"frequency_cm-1": 166, "symmetry": "A1 (∥ c)", "relative_intensity": 0, "raman_active": true, "kinetic_energy": "Cd 100%", "motion": "stretches Cd–O symmetrically"}, {"frequency_cm-1": 226, "symmetry": "A1 (∥ c)", "relative_intensity": 100, "raman_active": true, "kinetic_energy": "S 80%, Cd 19%", "motion": "stretches Cd–S"}, {"frequency_cm-1": 232, "symmetry": "B1 (∥ a)", "relative_intensity": 91, "raman_active": true, "kinetic_energy": "S 80%, Cd 19%", "motion": "stretches Cd–S"}, {"frequency_cm-1": 233, "symmetry": "B2 (∥ b)", "relative_intensity": 84, "raman_active": true, "kinetic_energy": "S 80%, Cd 19%", "motion": "stretches Cd–S"}, {"frequency_cm-1": 242, "symmetry": "A2", "relative_intensity": null, "raman_active": true, "kinetic_energy": "S 85%", "motion": "stretches Cd–S"}, {"frequency_cm-1": 244, "symmetry": "A1 (∥ c)", "relative_intensity": 0, "raman_active": true, "kinetic_energy": "S 84%, Cd 15%", "motion": "stretches Cd–S"}, {"frequency_cm-1": 246, "symmetry": "B2 (∥ b)", "relative_intensity": 7, "raman_active": true, "kinetic_energy": "S 87%", "motion": "stretches Cd–S"}, {"frequency_cm-1": 250, "symmetry": "A2", "relative_intensity": null, "raman_active": true, "kinetic_energy": "S 85%", "motion": "stretches Cd–S"}, {"frequency_cm-1": 257, "symmetry": "A2", "relative_intensity": null, "raman_active": true, "kinetic_energy": "S 84%", "motion": "stretches Cd–S"}, {"frequency_cm-1": 261, "symmetry": "B1 (∥ a)", "relative_intensity": 0, "raman_active": true, "kinetic_energy": "S 89%", "motion": "stretches Cd–S"}, {"frequency_cm-1": 269, "symmetry": "B1 (∥ a)", "relative_intensity": 0, "raman_active": true, "kinetic_energy": "S 91%", "motion": "stretches Cd–S"}, {"frequency_cm-1": 276, "symmetry": "A1 (∥ c)", "relative_intensity": 0, "raman_active": true, "kinetic_energy": "S 94%", "motion": "stretches Cd–S"}, {"frequency_cm-1": 279, "symmetry": "B1 (∥ a)", "relative_intensity": 0, "raman_active": true, "kinetic_energy": "S 91%", "motion": "stretches Cd–S"}, {"frequency_cm-1": 282, "symmetry": "B2 (∥ b)", "relative_intensity": 1, "raman_active": true, "kinetic_energy": "S 90%", "motion": "stretches Cd–S"}, {"frequency_cm-1": 282, "symmetry": "A2", "relative_intensity": null, "raman_active": true, "kinetic_energy": "S 90%", "motion": "stretches Cd–S"}, {"frequency_cm-1": 286, "symmetry": "A1 (∥ c)", "relative_intensity": 0, "raman_active": true, "kinetic_energy": "S 90%", "motion": "stretches Cd–S"}, {"frequency_cm-1": 290, "symmetry": "B2 (∥ b)", "relative_intensity": 1, "raman_active": true, "kinetic_energy": "S 91%", "motion": "stretches Cd–S"}, {"frequency_cm-1": 290, "symmetry": "A1 (∥ c)", "relative_intensity": 0, "raman_active": true, "kinetic_energy": "S 94%", "motion": "stretches Cd–S"}, {"frequency_cm-1": 299, "symmetry": "B2 (∥ b)", "relative_intensity": 0, "raman_active": true, "kinetic_energy": "S 92%", "motion": "stretches Cd–S"}, {"frequency_cm-1": 397, "symmetry": "B1 (∥ a)", "relative_intensity": 50, "raman_active": true, "kinetic_energy": "O 93%", "motion": "stretches Cd–O antisymmetrically"}, {"frequency_cm-1": 398, "symmetry": "A1 (∥ c)", "relative_intensity": 17, "raman_active": true, "kinetic_energy": "O 93%", "motion": "stretches Cd–O antisymmetrically"}, {"frequency_cm-1": 401, "symmetry": "B2 (∥ b)", "relative_intensity": 22, "raman_active": true, "kinetic_energy": "O 92%", "motion": "stretches Cd–O antisymmetrically"}, {"frequency_cm-1": 407, "symmetry": "A2", "relative_intensity": null, "raman_active": true, "kinetic_energy": "O 91%", "motion": "stretches Cd–O antisymmetrically"}, {"frequency_cm-1": 407, "symmetry": "A1 (∥ c)", "relative_intensity": 31, "raman_active": true, "kinetic_energy": "O 93%", "motion": "stretches Cd–O antisymmetrically"}, {"frequency_cm-1": 409, "symmetry": "B2 (∥ b)", "relative_intensity": 26, "raman_active": true, "kinetic_energy": "O 93%", "motion": "stretches Cd–O antisymmetrically"}]}, "ground_state": {"method": "r²SCAN", "program": "dft", "energy_above_hull_meV_per_atom": 37, "magnetic_order": "none"}, "notes_on_the_results": {"notes": ["The second strongest line, at 232 cm⁻¹, is 91% as strong as the strongest, so a small error could make them change places.", "The Born charges, as means over directions and each element's atoms, are 2.26 for Cd, −2.70 for O and −2.11 for S."]}, "run_times": {"this_property": ["r²SCAN DFPT Γ-point phonons, permittivity and Born charges with their ground state (16 atoms, 72 k-points, 336-point k-mesh for the density and further k-points of its own for the field's response): 6.7 min on 16 vCPUs (AMD EPYC)."]}}